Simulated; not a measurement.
{"formula": "Cs2LiIrH6", "space_group": "P-3m1", "property": "spin–orbit splittings at the band edges", "method": {"name": "r²SCAN with spin–orbit coupling", "program": "dft", "known_error": "In our tests on 11 semiconductors with no atom heavier than tellurium, r²SCAN's split-off energies were typically 5% under the measured ones (in Carrier and Wei, arXiv:cond-mat/0403409), while its gaps are usually too narrow, and its spin splittings have had only one test against measurement (Sakano et al., arXiv:1205.3005)."}, "notes": ["The bands, and so the gap, were made self-consistent with spin–orbit coupling, with no atom moved.", "The crystal has an inversion, which with time reversal keeps every level twofold, so no band's spins are split.", "The remaining notes are on the crystal's structure and ground state.", "The gap in r²SCAN is typically 20 to 30% too narrow, by our tests.", "With spin–orbit coupling a gap in r²SCAN is usually too narrow, so it needn't be nearer the real one than the gap without."], "structure": {"cell": {"a": 6.267, "c": 4.943}, "sites": [["Cs", "2d", "1/3", "2/3", 0.24], ["Li", "1a", 0, 0, 0], ["Ir", "1b", 0, 0, 0.5], ["H", "6i", 0.1266, 0.8734, 0.6962]], "relaxed_in": "r²SCAN", "starting_structure": "a calculated one from the Alexandria database"}, "values": {"r²SCAN_gap_without_the_coupling_eV": 3.5, "r²SCAN_gap_with_the_coupling_eV": 3.2, "valence_top_at": "Γ", "conduction_bottom_at": "M", "valence_spin_splitting_meV": 0, "valence_spin_splitting_coefficient_α_eV_Å": 0, "conduction_spin_splitting_meV": 0, "conduction_spin_splitting_coefficient_α_eV_Å": 0}, "ground_state": {"method": "r²SCAN", "program": "dft", "energy_above_hull_meV_per_atom": 0, "magnetic_order": "none"}, "notes_on_the_results": {"notes": ["Without the coupling, the valence edge at Γ has three levels within 380 meV. With it, the second pair of levels there lies 528 meV lower than the first, and the third 799 meV lower. The closest fit to one threefold level has a split-off energy of 602 meV, with the reverse of the coupling's sign in p orbitals. That doesn't count as a value, since levels so far apart may be unrelated, and fit by chance.", "Without the coupling, the conduction edge isn't a threefold level that lies clear of the other bands, so it gets no split-off energy."]}, "run_times": {"this_property": ["r²SCAN+SOC single point with band energies (10 atoms, 80 k-points, with a search for the band edges over many further k-points): 7 s on 16 vCPUs (Intel Xeon)."]}}